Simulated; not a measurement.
{"formula": "Ca9B2C4Cl8", "space_group": "Cmcm", "property": "spin–orbit splittings at the band edges", "method": {"name": "r²SCAN with spin–orbit coupling", "program": "dft", "known_error": "In our tests on 11 semiconductors with no atom heavier than tellurium, r²SCAN's split-off energies were typically 5% under the measured ones (in Carrier and Wei, arXiv:cond-mat/0403409), while its gaps are usually too narrow, and its spin splittings have had only one test against measurement (Sakano et al., arXiv:1205.3005)."}, "notes": ["The bands, and so the gap, were made self-consistent with spin–orbit coupling, with no atom moved.", "The crystal has an inversion, which with time reversal keeps every level twofold, so no band's spins are split.", "Coordinates of k are in the reciprocal axes of the conventional cell.", "The remaining notes are on the crystal's structure and ground state.", "The gap in r²SCAN is typically 20 to 30% too narrow, by our tests."], "values": {"r²SCAN_gap_without_the_coupling_eV": 1.62, "r²SCAN_gap_with_the_coupling_eV": 1.62, "valence_top_at": "near k = (0, 0.17, 0)", "conduction_bottom_at": "zone-boundary point k = (0, 1, 0)", "valence_spin_splitting_meV": 0, "valence_spin_splitting_coefficient_α_eV_Å": 0, "conduction_spin_splitting_meV": 0, "conduction_spin_splitting_coefficient_α_eV_Å": 0}, "structure": {"cell": {"a": 11.607, "b": 13.424, "c": 12.1}, "sites": [["Ca", "4c", 0, 0.1204, 0.25], ["Ca", "8f", 0, 0.3418, 0.0919], ["Ca", "8g", 0.1859, 0.6209, 0.25], ["Ca", "16h", 0.1806, 0.1512, 0.5503], ["B", "8g", 0.1664, 0.252, 0.25], ["C", "16h", 0.1699, 0.2334, 0.1321], ["Cl", "4a", 0, 0, 0], ["Cl", "4c", 0, 0.4883, 0.25], ["Cl", "8e", 0.3403, 0, 0], ["Cl", "8f", 0, 0.2759, 0.6204], ["Cl", "8g", 0.1615, 0.9627, 0.25]], "relaxed_in": "r²SCAN", "starting_structure": "a measured one from the Crystallography Open Database"}, "ground_state": {"method": "r²SCAN", "program": "dft", "energy_above_hull_meV_per_atom": 0, "magnetic_order": "none"}, "notes_on_the_results": {"notes": ["Without the coupling, neither edge is a threefold level that lies clear of the other bands, so no split-off energy is given."]}, "run_times": {"this_property": ["r²SCAN+SOC single point with band energies (46 atoms, 16 k-points, with a search for the band edges over many further k-points): 61 s on 16 vCPUs (AMD EPYC)."]}}